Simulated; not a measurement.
{"formula": "Y3IrIn3Si2", "space_group": "P-62m", "property": "plasma frequency and Fermi velocity", "method": {"name": "r²SCAN", "program": "The DFT code and BoltzTraP2 26.3.1", "known_error": "In our tests on 28 metals, its plasma frequencies missed the measured ones by 13% in the median and were mostly too high, most of all in the magnets Fe and FeSn, at 1.7 and 2.6 times the measured."}, "notes": ["BoltzTraP2 interpolated the bands from 96 irreducible k-points. The sums over the Fermi surface are at 300 K, without spin–orbit coupling. The plasma frequency is Drude's, unscreened. All electrons are taken to have one mean free path λ, which isn't calculated. Correlations that make electrons heavier are left out."], "structure": {"cell": {"a": 7.214, "c": 4.31}, "sites": [["Y", "3f", 0.4066, 0, 0], ["Ir", "1a", 0, 0, 0], ["In", "3g", 0.7538, 0, 0.5], ["Si", "2d", "1/3", "2/3", 0.5]], "relaxed_in": "r²SCAN", "starting_structure": "a calculated one from the Alexandria database"}, "values": {"plasma_frequency_eV": 2.86, "rms_fermi_velocity_1e5_m_per_s": 5.48, "resistivity_times_mean_free_path_1e-16_ohm_m2": 33.8, "lowest_plasma_frequency_eV": 2.72, "highest_plasma_frequency_eV": 3.12, "resistivity_times_mean_free_path_along_best_axis_1e-16_ohm_m2": 24.6, "resistivity_times_mean_free_path_along_worst_axis_1e-16_ohm_m2": 41.5}, "ground_state": {"method": "r²SCAN", "program": "dft", "energy_above_hull_meV_per_atom": 59, "magnetic_order": "none"}, "notes_on_the_results": {"notes": ["The plasma frequency is 2.72 eV in the ab plane and 3.12 along c, with a root mean square of 2.86. On their own k-mesh, these sums have 0.23 states per eV and atom at the Fermi level.", "The resistivity times λ is 41.5 × 10⁻¹⁶ Ω m² in the ab plane and 24.6 along c, with a harmonic mean of 33.8."]}, "run_times": {"this_property": ["r²SCAN single point with band energies, 2 runs (9 atoms, 324 k-points): 22 s (bands at 48 k-points) and 26 s (bands at 96 k-points) on 4 vCPUs (AMD EPYC).", "r²SCAN single point with band energies (9 atoms, 324 k-points, bands at 320 k-points): 17 s on 16 vCPUs (AMD EPYC).", "BoltzTraP2, band interpolation and Boltzmann transport, 2 runs (9 atoms, 6 bands): 4 s (48 irreducible k-points) and 4 s (96 irreducible k-points) on 4 vCPUs (AMD EPYC).", "Together these used 8.3 vCPU-minutes."]}}